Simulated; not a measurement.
{"formula": "Ca3Zn2Ga4", "space_group": "C2/m", "property": "Bader charges", "method": {"name": "r²SCAN, with Bader's analysis of the density", "program": "our DFT code", "known_error": "In our tests on over 100 crystals, our DFT code's and VASP's mean charges of an element differed by 0.01 e in the median, and by about 0.3 e at most, in perchlorates, where our DFT code's match a calculation with all the electrons."}, "notes": ["Sites are numbered by element in the order of the structure's list, and are given only where an element's atoms differ by 0.05 e or more.", "A Bader charge is not an oxidation state: in a salt it's usually smaller, and in an alloy it also counts how the atoms share the space.", "Our own script averages the atoms' charges, and gives any maximum of the density on a bond between two like atoms of a non-metal or metalloid to those atoms.", "Electrons between the atoms, as in an electride, count as an atom's unless the density has a maximum there."], "values": {"mean_charges_e": {"Ca": 1.37, "Zn": -0.46, "Ga": -0.8}, "charges_of_unlike_sites_e": {"Ga1": -0.72, "Ga2": -0.87}, "mean_basin_volumes_Å3": {"Ca": 14.4, "Zn": 21.9, "Ga": 26.5}}, "structure": {"cell": {"a": 10.771, "b": 4.392, "c": 8.56, "beta": 107.46}, "sites": [["Ca", "2a", 0, 0, 0], ["Ca", "4i", 0.3562, 0, 0.3188], ["Zn", "4i", 0.3481, 0, 0.6826], ["Ga", "4i", 0.0844, 0, 0.4132], ["Ga", "4i", 0.2728, 0, 0.9358]], "relaxed_in": "r²SCAN", "starting_structure": "a calculated one from the Alexandria database"}, "ground_state": {"method": "r²SCAN", "program": "our DFT code", "energy_above_hull_meV_per_atom": 17, "magnetic_order": "none"}, "run_times": {"this_property": ["Our DFT code, r²SCAN single point with Bader charges (9 atoms, 480 k-points): 14 s on 16 vCPUs (AMD EPYC)."]}}